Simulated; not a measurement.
{"formula": "Zn5Ga", "space_group": "P4/mmm", "property": "electric field gradients and quadrupole couplings", "method": {"name": "r²SCAN", "program": "dft", "known_error": "In our tests on 74 crystals, 83 quadrupole couplings of various elements lay typically 10% from the measured ones, and within 25% four times in five, though small ones can be far off."}, "notes": ["The gradients are for atoms at rest. Vzz is the tensor's principal value of largest size. A coupling is the size of eQVzz/h, for the isotope's tabulated quadrupole moment Q (Stone, IAEA, INDC(NDS)-0833, 2021). A site's number counts its element's sites in the structure's order."], "caution": "Some of these results are doubtful; see the notes after them.", "structure": {"cell": {"a": 2.762, "c": 11.675}, "sites": [["Zn", "1a", 0, 0, 0], ["Zn", "2g", 0, 0, 0.3202], ["Zn", "2h", 0.5, 0.5, 0.1596], ["Ga", "1d", 0.5, 0.5, 0.5]], "relaxed_in": "r²SCAN", "starting_structure": "a calculated one from the Alexandria database"}, "values": {"sites": {"Zn1": {"Vzz_1e21_V_per_m2": -0.24, "asymmetry": 0.0, "isotope": "67Zn", "quadrupole_coupling_size_MHz": 0.707, "highest_NQR_line_MHz": 0.212}, "Zn2": {"Vzz_1e21_V_per_m2": 0.49, "asymmetry": 0.0, "isotope": "67Zn", "quadrupole_coupling_size_MHz": 1.46, "highest_NQR_line_MHz": 0.437}, "Zn3": {"Vzz_1e21_V_per_m2": -0.23, "asymmetry": 0.0, "isotope": "67Zn", "quadrupole_coupling_size_MHz": 0.675, "highest_NQR_line_MHz": 0.202}, "Ga": {"Vzz_1e21_V_per_m2": 1.68, "asymmetry": 0.0, "Vzz_axis": "along c", "isotope": "69Ga", "quadrupole_coupling_size_MHz": 6.93, "highest_NQR_line_MHz": 3.47}}}, "ground_state": {"method": "r²SCAN", "program": "dft", "energy_above_hull_meV_per_atom": 51, "magnetic_order": "none"}, "notes_on_the_results": {"notes": ["At Ga, a coarser mesh of k-points changes the gradient by 10%.", "By Löwdin's projections, Ga's p orbital along the axis of Vzz holds 1.03 electrons, and the two across it 0.79 each on average. These counts move charge from anions to cations, so they compare only between sites with like neighbours, and to about 0.03 electron. In our tests such counts followed large changes of a gradient, but not always those of about 10%.", "At Zn1, Zn2 and Zn3, a coarser mesh of k-points may change the gradient by up to a quarter, or by 0.04 × 10²¹ V/m² where it is small."]}, "run_times": {"this_property": ["r²SCAN single point with electric field gradients (6 atoms, 4,410 k-points): 12 s on 16 vCPUs (AMD EPYC).", "r²SCAN single point with electric field gradients (6 atoms, 2,048 k-points): 25 s on 4 vCPUs (AMD EPYC).", "r²SCAN single point (6 atoms, 972 k-points): 19 s on 4 vCPUs (AMD EPYC).", "Together these used 6.1 vCPU-minutes."]}}